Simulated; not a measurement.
{"formula": "BaSm2ZnO5", "space_group": "Pnma", "property": "band gap under pressure", "method": {"name": "r²SCAN, from cells of slightly less and more volume with the shape and atoms relaxed, at 0 K", "program": "our DFT code", "known_error": "In our tests of r²SCAN on nine mostly stiff crystals without moments, the gap's dE/d ln V was on average 1.0 eV from the measured one and its dE/dP 7 meV per GPa, though a soft crystal's error per GPa can be many times that; none of those tests used our PAW files with 4f in the core."}, "notes": ["The remaining notes are on the crystal's structure and ground state.", "Sm is calculated as trivalent, with its 4f electrons held in the core, so their moment and levels are left out. Its PAW file is pslibrary's, regenerated with an added f projector that was set by agreement with VASP.", "Sm's empty 4f level may really lie below the conduction band, and narrow the gap.", "The gap in r²SCAN is usually too narrow, unless a real 4f level lies inside it."], "caution": "Some of these results are doubtful; see the notes after them.", "structure": {"cell": {"a": 12.556, "b": 5.808, "c": 7.204}, "sites": [["Ba", "4c", 0.0988, 0.25, 0.0764], ["Sm", "4c", 0.2074, 0.25, 0.6186], ["Sm", "4c", 0.4251, 0.25, 0.8989], ["Zn", "4c", 0.3498, 0.25, 0.3089], ["O", "4c", 0.4011, 0.25, 0.5676], ["O", "8d", 0.0654, 0.5065, 0.6691], ["O", "8d", 0.2247, 0.0048, 0.3532]], "relaxed_in": "r²SCAN", "starting_structure": "a measured one from the Crystallography Open Database"}, "values": {"gap_slope_with_pressure_meV_per_GPa": null, "gap_slope_with_log_volume_eV": null, "least_direct_gap_slope_with_log_volume_eV": null, "hydrostatic_bulk_modulus_GPa": 132}, "ground_state": {"method": "r²SCAN", "program": "our DFT code", "energy_above_hull_meV_per_atom": 0, "band_gap_eV": 3.53, "magnetic_order_without_4f_moments": "none"}, "notes_on_the_results": {"notes": ["With 2% less and more volume (steps of 0.02 in ln V), and the shape and atoms relaxed, the pressure changes by +2.75 and −2.52 GPa, which is a bulk modulus of 132 GPa. Each 1% of volume changes a by 0.32%, b by 0.29% and c by 0.40%.", "The r²SCAN gap changes by −6 meV when squeezed and by −6 meV when stretched. Those make no single slope. The squeezed side alone gives a dE/d ln V of 0.28 eV and the stretched side −0.30, and neither counts as a result.", "The least direct gap changes by −6 meV when squeezed and by −6 meV when stretched. Those make no single slope. The squeezed side alone gives a dE/d ln V of 0.28 eV and the stretched side −0.30, and neither counts as a result."]}, "run_times": {"this_property": ["Our DFT code, r²SCAN relaxation in a fixed cell, 6 runs (36 atoms, 105 k-points): from 18 s (2 steps) to 2.0 min (5 steps) on 16 vCPUs, summing to 6.1 min.", "Our DFT code, r²SCAN single point with band energies, 3 runs (36 atoms, 16 k-points, bands at 25 k-points): 9 to 26 s each on 16 vCPUs, summing to 61 s.", "Together these used 1.9 vCPU-hours."]}}